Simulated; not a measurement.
{"formula": "Sc2SnN", "space_group": "R-3m", "property": "Mössbauer parameters", "of": {"nucleus": "119Sn"}, "method": {"name": "r²SCAN", "program": "dft", "known_error": "In our tests its isomer shifts missed 27 measured ones by 0.12 mm/s on average, and its splittings were typically a quarter off, and too large for tin(II)."}, "notes": ["The parameters are for atoms at rest. Velocities are for the γ ray of 23.87 keV. The splitting has the sign of eQVzz, for the excited level's tabulated quadrupole moment Q of −132 mb (Stone, IAEA, INDC(NDS)-0833, 2021).", "The isomer shift is against CaSnO₃ or SnO₂, from the density at the nucleus by a straight line that is fitted to the measured shifts of 27 sites. How well it ranks similar crystals hasn't been tested.", "Spin–orbit coupling is left out, which can move the gradients at and beside Sn. In our tests it moved some heavy elements' by next to nothing, and Bi's in Bi₂Se₃ by over half."], "structure": {"cell": {"a": 3.299, "c": 21.624}, "sites": [["Sc", "6c", 0, 0, 0.2211], ["Sn", "3a", 0, 0, 0], ["N", "3b", 0, 0, 0.5]], "relaxed_in": "r²SCAN", "starting_structure": "a calculated one from the Alexandria database"}, "values": {"sites": {"Sn": {"isomer_shift_mm_per_s": 2.13, "quadrupole_splitting_mm_per_s": 2.82, "Vzz_1e21_V_per_m2": -34.0, "asymmetry": 0, "Vzz_axis": "along c"}}}, "ground_state": {"method": "r²SCAN", "program": "dft", "energy_above_hull_meV_per_atom": 48, "magnetic_order": "none"}, "notes_on_the_results": {"notes": ["By Löwdin's projections, Sn's valence shell holds 1.49 s and 3.00 p electrons, of which the p orbital along the axis of Vzz holds 1.33 electrons, and the two across it 0.84 each on average. These counts move charge from anions to cations, so they compare only between sites with like neighbours, and to about 0.03 electron. In our tests such counts followed large changes of a gradient, but not always those of about 10%. In a few test crystals an s electron was worth about +3.6 mm/s of shift, and a p electron −0.4.", "The remaining notes are on the crystal's structure and ground state.", "Another structure of this formula, one from OQMD in space group P6_3/mmc, lies 18 meV per atom below the crystal."]}, "run_times": {"this_property": ["r²SCAN single point with electric field gradients (4 atoms, 17,150 k-points): 19 s on 16 vCPUs (AMD EPYC).", "r²SCAN single point with electric field gradients (4 atoms, 6,250 k-points): 18 s on 4 vCPUs (AMD EPYC).", "r²SCAN single point (4 atoms, 3,200 k-points): 19 s on 4 vCPUs (AMD EPYC).", "Together these used 7.5 vCPU-minutes."]}}